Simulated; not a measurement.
{"step": "NH2* → NH* + H*", "face": "NiSi₂(111)", "about": "Part of a network of reactions for the thermal atomic layer deposition of NiSi2 on itself. The slab was cut from the crystal at rev-vdW-DF2's lattice (a = 5.437 Å), and is 10.9 Å thick, with its lowest 50% of atoms held and Si outermost. In rev-vdW-DF2 it had the lowest surface energy of 18 endings of 9 low-index faces that aren't polar, each in its smallest cell, at chemical potentials midway between those of the film's equilibria with its two neighbouring solids. In rev-vdW-DF2's tests of this slab with Cl, CO and an adatom, a finer k-mesh than the energies' moved an energy of adsorption by up to 0.02 eV (2.5%), a wider cell (where the site was the same) by 0.009 eV (1.1%), and more held layers by 0.01 eV (1.2%), where the percentages are of those energies' mean size.", "method": "Plane-wave PAW DFT in our DFT code. rev-vdW-DF2 made the structures and vibrations, from starts that learned potentials proposed, and r²SCAN+rVV10, optB88-vdW and RPBE are single points on those structures. optB88-vdW is close kin to rev-vdW-DF2, so their agreement shows little, and RPBE has no dispersion, so it binds large fragments too weakly. A star marks what is adsorbed. Each fragment is alone in its cell on a clean face, where a film that grows is crowded and rough. Energies are electronic, with no zero-point energy unless they say so. The slab is Ni36Si72, with its lowest 54 atoms held, in a cell of 1.15 nm² by 27.5 Å, with a dipole correction. Its k-mesh is 2×2 shifted for structures and 3×3 shifted for energies, which are extrapolated from a Gaussian smearing of 0.2 eV. Each energy had a search for lower electronic states. rev-vdW-DF2's also tested for a magnet, and the other methods have spin only where it found one. Wavenumbers are with the slab held still, so by the reduced mass the stretch of a bond to one of its atoms is too low, by up to about half where that atom is much the lighter. Reactants and products are each at their lowest found, and apart, from runs that aren't among those timed here. Atoms count as bonded within 1.22 times the sum of their covalent radii plus 0.1 Å, and hollows of different stacking aren't told apart.", "search": "The learned potential PET-MAD began 18 scans and 40 guesses with the bonds half made, and refined the lowest, which it also tried at 24 other places. Another learned potential climbed from 32 copies of the lowest tops. DFT tried 1 of the lowest paths, and a lower one may exist. Moves between sites and conformers are taken to be faster than the step. One calculator jumped between all these structures, which is the likely cause of any warning on its trajectory's energy.", "known_errors": ["Against 15 barriers of small molecules on Ru, Rh, Ir and NiAl, derived from measurements (three are those of functionals that match molecular beams, one of them RPBE), the mean absolute error was 0.41 eV (46% of the mean size) in rev-vdW-DF2, 0.50 (55%) in r²SCAN+rVV10, 0.35 (39%) in optB88-vdW and 0.16 (18%) in RPBE. On average rev-vdW-DF2 put the 7 from the gas 0.56 eV (77%) too low, the 5 splittings on the surface 0.29 eV (31%) too low and the 3 recombinations 0.28 eV (22%) too high. In rev-vdW-DF2, 29 differences between them of over 0.2 eV (0.87 on average) were 58% off, and 86% had the right sign. So rev-vdW-DF2 missed our pass mark (0.2 eV and 25%, with differences under 50% off and 85% right in sign). RPBE met it. Trends between faces are barely tested. No measured case had a halogen, a precursor or a large ligand, or was on Mo or a silicide.", "A random 162 steps were searched again on PET-MAD alone, about three times as hard and from another seed. In rev-vdW-DF2 its top was over 0.1 eV lower (about 14% of a typical barrier) in 24, and that much higher in 11. Only 10 of the lower ones were converged saddles that lead to the products, and those were at most 0.5 eV lower.", "As a test of the program alone, VASP made r²SCAN+rVV10 single points on the same structures for 1099 steps of smaller fragments without spin. Its barriers differed from our DFT code's by a mean 0.004 eV (0.6% of their mean size), and by at most 0.03."], "outcome": "The top is a saddle that was converged on DFT's forces, with a negative curvature along its mode. DFT relaxations from its two sides gave the structures before and after it. Those could stop at 0.05 eV/Å, so either may be a shelf and no true minimum.", "top_above_the_reactants_eV": {"rev-vdW-DF2": 1.62, "r²SCAN+rVV10": 1.76, "optB88-vdW": 1.64, "RPBE": 1.78, "range": "0.16 eV, 9% of their mean size (0.14 eV without RPBE)"}, "reaction_energy_eV": {"rev-vdW-DF2": 0.87, "r²SCAN+rVV10": 1.06, "optB88-vdW": 0.8, "RPBE": 1.01, "range": "0.26 eV, 28% of their mean size (0.26 eV without RPBE)", "signs": "agree"}, "rates": {"about": "By transition-state theory, at kT/h over the highest in free energy of the top and the two sides, with no tunnelling, diffusion or count of equivalent paths. Where two fragments meet, a constant is per site, and is to be multiplied by both coverages. The adsorbate's atoms vibrate harmonically on a rigid slab, with imaginary modes and those under 50 cm⁻¹ raised to that, which understates the entropy of what is loosely bound.", "°C": [200, 300, 400], "forward": {"rev-vdW-DF2_zero_point_change_to_the_top_eV": -0.16, "rev-vdW-DF2_prefactor_over_the_top_at_300_°C_per_s": "9.4e+11", "log10_rate_constant_per_s": {"rev-vdW-DF2": [-3.6, -0.9, 1.0], "r²SCAN+rVV10": [-5.1, -2.1, 0.0], "optB88-vdW": [-3.8, -1.1, 0.9], "RPBE": [-5.3, -2.3, -0.1], "range": [1.7, 1.4, 1.1], "range_without_RPBE": [1.5, 1.2, 1.0]}}, "backward": {"rev-vdW-DF2_zero_point_change_to_the_top_eV": -0.07, "rev-vdW-DF2_prefactor_over_the_top_at_300_°C_per_s": "1.0e+13", "log10_rate_constant_per_s": {"rev-vdW-DF2": [5.8, 7.1, 8.0], "r²SCAN+rVV10": [6.3, 7.5, 8.4], "optB88-vdW": [4.8, 6.3, 7.3], "RPBE": [5.6, 6.9, 7.9], "range": [1.5, 1.2, 1.1], "range_without_RPBE": [1.5, 1.2, 1.1]}}}, "in_rev-vdW-DF2": {"apart": {"NH2*": "N to 1 Si", "H*": "H to 1 Si", "NH*": "N to 1 Ni and 2 Si"}, "along_the_path": {"before": {"eV_against_the_top_on_the_structures_mesh": -1.64, "parting_N1–H2_Å": 1.02, "bonded": "N to 1 Si"}, "top": {"eV_against_the_top_on_the_structures_mesh": 0.0, "parting_N1–H2_Å": 1.57, "bonded": "N to 1 Ni and 1 Si; H to 1 Si"}, "after": {"eV_against_the_top_on_the_structures_mesh": -0.6, "parting_N1–H2_Å": 2.84, "bonded": "N to 1 Ni and 1 Si; H to 1 Si"}}, "at_the_top": {"bonds_to_the_slab_Å": {"N1–Si(s)": [1.74], "N1–Ni(s)": [2.13], "H2–Si(s)": [1.66]}, "own_bonds_Å": {"N1–H3": 1.03}, "bader_charge_e": -1.22, "bader_charges_e": {"N1": -1.43, "H2": -0.16, "H3": 0.36}, "work_function_eV": {"clean": 4.74, "with_it": 4.68}, "d_band_centre_of_the_bonded_atoms_when_clean_eV": -2.67, "largest_move_of_a_slab_atom_Å": 0.11, "wavenumbers_cm-1": "1216i 235 270 602 660 728 866 1297 3339", "structure_Å": "N1 0.00 0.00 1.17; H2 -0.38 1.52 1.27; H3 -0.57 -0.54 1.83; Ni(s) -0.88 0.23 -0.76; Si(s) 1.11 -0.79 0.10; Si(s) -0.83 2.53 0.05"}}, "run_times": ["a search for a fragment's poses with the learned potential PET-MAD (111 atoms): 384 s on 16 vCPUs (AMD EPYC).", "a search for a step's saddles with the learned potential PET-MAD (111 atoms): 1,263 s on 16 vCPUs (AMD EPYC).", "rev-vdW-DF2 search for a saddle and its ends in our DFT code, with the learned potential PET-MAD choosing the steps (111 atoms): 405 s on 16 vCPUs (AMD EPYC).", "rev-vdW-DF2 relaxation of a slab in our DFT code (108 atoms): 33 s on 16 vCPUs (AMD EPYC).", "rev-vdW-DF2 single point on a slab in our DFT code, with a search for lower electronic states, 3 runs (108 to 111 atoms): 26 to 305 s each on 16 vCPUs (AMD EPYC).", "r²SCAN+rVV10 single point on a slab in our DFT code, with a search for lower electronic states, 2 runs (108 to 111 atoms): 128 to 202 s each on 16 vCPUs (AMD EPYC).", "optB88-vdW single point on a slab in our DFT code, with a search for lower electronic states, 2 runs (108 to 111 atoms): 47 to 55 s each on 16 vCPUs (AMD EPYC).", "RPBE single point on a slab in our DFT code, with a search for lower electronic states, 2 runs (108 to 111 atoms): 33 to 45 s each on 16 vCPUs (AMD EPYC).", "searches for saddles and their ends with a learned potential, and not DFT (111 atoms): 14 s on one shared H100.", "rev-vdW-DF2 force constants of an adsorbate by finite differences in our DFT code (111 atoms): 464 s on 16 vCPUs (AMD EPYC)."]}